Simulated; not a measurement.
{"formula": "GeSiO4", "space_group": "P3_121", "property": "infrared spectrum", "method": {"name": "r²SCAN, from the harmonic vibrations at Γ and the Born charges", "program": "dft", "known_error": "In our tests of r²SCAN on 200 measured infrared and Raman lines of 41 crystals, half of the frequencies were within 1.6% and nine in ten within 7%, soft ones worst, but no intensity was compared with a measurement."}, "notes": ["By symmetry, the optical modes are 8A1, seen in Raman spectra alone; 9A2, seen in infrared spectra alone; and 17E, seen in both Raman and infrared spectra.", "The lines are at their harmonic, transverse frequencies. Stability away from Γ wasn't calculated. Intensities are areas, averaged over directions and for a mole of the formula as it's written. A relative one has the largest as 100, and is null where symmetry forbids the line. Brackets give the direction of the field that is absorbed. Only the main shares of the kinetic energy are given. A line with no motion named may still stretch bonds.", "The remaining notes are on the crystal's structure and ground state.", "The gap in r²SCAN is typically 20 to 30% too narrow, by our tests."], "values": {"infrared_active_lines": 26, "strongest_line_cm-1": 976, "its_intensity_km_per_mol": 1826, "total_intensity_km_per_mol": 4308, "highest_polar_longitudinal_frequency_cm-1": 1127, "lines": [{"frequency_cm-1": 55, "symmetry": "A2 (∥ c)", "relative_intensity": 0, "raman_active": false, "kinetic_energy": "O 49%, Ge 37%"}, {"frequency_cm-1": 116, "symmetry": "E (⊥ c)", "relative_intensity": 0, "raman_active": true, "kinetic_energy": "Ge 50%, O 39%"}, {"frequency_cm-1": 128, "symmetry": "E (⊥ c)", "relative_intensity": 0, "raman_active": true, "kinetic_energy": "O 93%"}, {"frequency_cm-1": 141, "symmetry": "A2 (∥ c)", "relative_intensity": 0, "raman_active": false, "kinetic_energy": "O 81%, Ge 15%"}, {"frequency_cm-1": 152, "symmetry": "E (⊥ c)", "relative_intensity": 0, "raman_active": true, "kinetic_energy": "O 58%, Ge 31%"}, {"frequency_cm-1": 170, "symmetry": "A1", "relative_intensity": null, "raman_active": true, "kinetic_energy": "O 57%, Ge 39%"}, {"frequency_cm-1": 205, "symmetry": "A1", "relative_intensity": null, "raman_active": true, "kinetic_energy": "O 40%, Ge 33%, Si 26%"}, {"frequency_cm-1": 223, "symmetry": "E (⊥ c)", "relative_intensity": 3, "raman_active": true, "kinetic_energy": "O 84%"}, {"frequency_cm-1": 247, "symmetry": "E (⊥ c)", "relative_intensity": 0, "raman_active": true, "kinetic_energy": "O 73%, Ge 26%"}, {"frequency_cm-1": 262, "symmetry": "A2 (∥ c)", "relative_intensity": 6, "raman_active": false, "kinetic_energy": "O 78%, Ge 20%"}, {"frequency_cm-1": 279, "symmetry": "A1", "relative_intensity": null, "raman_active": true, "kinetic_energy": "O 92%"}, {"frequency_cm-1": 285, "symmetry": "E (⊥ c)", "relative_intensity": 6, "raman_active": true, "kinetic_energy": "O 60%, Ge 34%"}, {"frequency_cm-1": 355, "symmetry": "A2 (∥ c)", "relative_intensity": 1, "raman_active": false, "kinetic_energy": "O 63%, Ge 19%, Si 18%"}, {"frequency_cm-1": 377, "symmetry": "A1", "relative_intensity": null, "raman_active": true, "kinetic_energy": "O 89%"}, {"frequency_cm-1": 378, "symmetry": "E (⊥ c)", "relative_intensity": 16, "raman_active": true, "kinetic_energy": "O 71%, Ge 20%"}, {"frequency_cm-1": 388, "symmetry": "E (⊥ c)", "relative_intensity": 0, "raman_active": true, "kinetic_energy": "O 79%, Si 20%"}, {"frequency_cm-1": 418, "symmetry": "E (⊥ c)", "relative_intensity": 3, "raman_active": true, "kinetic_energy": "O 79%, Si 16%"}, {"frequency_cm-1": 428, "symmetry": "A2 (∥ c)", "relative_intensity": 6, "raman_active": false, "kinetic_energy": "O 64%, Ge 21%, Si 15%"}, {"frequency_cm-1": 447, "symmetry": "A1", "relative_intensity": null, "raman_active": true, "kinetic_energy": "O 97%"}, {"frequency_cm-1": 476, "symmetry": "E (⊥ c)", "relative_intensity": 0, "raman_active": true, "kinetic_energy": "O 66%, Ge 27%"}, {"frequency_cm-1": 607, "symmetry": "E (⊥ c)", "relative_intensity": 2, "raman_active": true, "kinetic_energy": "Si 45%, O 43%"}, {"frequency_cm-1": 623, "symmetry": "A2 (∥ c)", "relative_intensity": 9, "raman_active": false, "kinetic_energy": "Si 42%, O 37%, Ge 21%"}, {"frequency_cm-1": 651, "symmetry": "A2 (∥ c)", "relative_intensity": 1, "raman_active": false, "kinetic_energy": "Si 41%, O 40%, Ge 19%"}, {"frequency_cm-1": 665, "symmetry": "A1", "relative_intensity": null, "raman_active": true, "kinetic_energy": "O 47%, Si 37%, Ge 16%"}, {"frequency_cm-1": 667, "symmetry": "E (⊥ c)", "relative_intensity": 4, "raman_active": true, "kinetic_energy": "O 53%, Si 32%, Ge 15%"}, {"frequency_cm-1": 678, "symmetry": "E (⊥ c)", "relative_intensity": 6, "raman_active": true, "kinetic_energy": "O 48%, Si 36%, Ge 16%"}, {"frequency_cm-1": 970, "symmetry": "A2 (∥ c)", "relative_intensity": 0, "raman_active": false, "kinetic_energy": "O 75%, Si 23%", "motion": "stretches Si–O and Ge–O"}, {"frequency_cm-1": 976, "symmetry": "E (⊥ c)", "relative_intensity": 100, "raman_active": true, "kinetic_energy": "O 75%, Si 24%", "motion": "stretches Si–O"}, {"frequency_cm-1": 989, "symmetry": "E (⊥ c)", "relative_intensity": 9, "raman_active": true, "kinetic_energy": "O 76%, Si 22%", "motion": "stretches Si–O and Ge–O"}, {"frequency_cm-1": 991, "symmetry": "A2 (∥ c)", "relative_intensity": 58, "raman_active": false, "kinetic_energy": "O 74%, Si 24%", "motion": "stretches Si–O"}, {"frequency_cm-1": 993, "symmetry": "A1", "relative_intensity": null, "raman_active": true, "kinetic_energy": "O 78%, Si 21%", "motion": "stretches Si–O and Ge–O"}, {"frequency_cm-1": 1032, "symmetry": "A1", "relative_intensity": null, "raman_active": true, "kinetic_energy": "O 100%", "motion": "stretches Ge–O and Si–O"}, {"frequency_cm-1": 1036, "symmetry": "E (⊥ c)", "relative_intensity": 3, "raman_active": true, "kinetic_energy": "O 95%", "motion": "stretches Ge–O and Si–O"}, {"frequency_cm-1": 1121, "symmetry": "E (⊥ c)", "relative_intensity": 0, "raman_active": true, "kinetic_energy": "O 71%, Si 28%", "motion": "stretches Si–O"}]}, "structure": {"cell": {"a": 4.95, "c": 11.063}, "sites": [["Ge", "3a", 0.4577, 0, "1/3"], ["Si", "3b", 0.4588, 0, "5/6"], ["O", "6c", 0.1063, 0.7015, 0.2791], ["O", "6c", 0.1254, 0.7195, 0.7867]], "relaxed_in": "r²SCAN", "starting_structure": "an ordered model of a disordered alloy, made by putting other elements into a structure from the Materials Project or the Crystallography Open Database and relaxing it with the learned potential PET-OMat"}, "ground_state": {"method": "r²SCAN", "program": "dft", "energy_above_hull_meV_per_atom": 41, "magnetic_order": "none"}, "notes_on_the_results": {"notes": ["The Born charges, as means over directions and each element's atoms, are 3.42 for Ge, 3.40 for Si and −1.70 for O."]}, "run_times": {"this_property": ["r²SCAN DFPT Γ-point phonons, permittivity and Born charges with their ground state (18 atoms, 50 k-points, 50-point k-mesh for the density and further k-points of its own for the field's response): 34 s on 16 vCPUs (AMD EPYC)."]}}